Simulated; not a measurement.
{"formula": "BeF2", "space_group": "P6_222", "property": "infrared spectrum", "method": {"name": "r²SCAN, from the harmonic vibrations at Γ and the Born charges", "program": "dft", "known_error": "In our tests of r²SCAN on 200 measured infrared and Raman lines of 41 crystals, half of the frequencies were within 1.6% and nine in ten within 7%, soft ones worst, but no intensity was compared with a measurement."}, "notes": ["Only a few kinds of bond are examined in naming a mode's motion, so it may also stretch others.", "The lines are at their harmonic, transverse frequencies, and a negative one is imaginary. Stability away from Γ wasn't calculated. Intensities are areas, averaged over directions and for a mole of the formula as it's written. A relative one has the largest as 100, and is null where symmetry forbids the line. Brackets give the direction of the field that is absorbed. Only the main shares of the kinetic energy are given.", "The remaining notes are on the crystal's structure and ground state.", "A real form can lie above another if it is made at high pressure or temperature. DFT can also misrank two forms, as r²SCAN puts rutile above anatase, and hcp Co above bcc.", "The gap of a halide in r²SCAN is typically 25 to 35% too narrow, by our tests."], "caution": "Some of these results are doubtful; see the notes after them.", "values": {"infrared_active_lines": 6, "strongest_line_cm-1": null, "as_calculated_for_the_unstable_structure": {"strongest_line_cm-1": 778, "its_intensity_km_per_mol": 848, "total_intensity_km_per_mol": 1454, "highest_polar_longitudinal_frequency_cm-1": 987, "lines": [{"frequency_cm-1": -61, "symmetry": "B1", "relative_intensity": null, "raman_active": false, "kinetic_energy": "F 97%"}, {"frequency_cm-1": 37, "symmetry": "E1 (⊥ c)", "relative_intensity": 0, "raman_active": true, "kinetic_energy": "F 98%"}, {"frequency_cm-1": 178, "symmetry": "E2", "relative_intensity": null, "raman_active": true, "kinetic_energy": "F 98%"}, {"frequency_cm-1": 286, "symmetry": "E2", "relative_intensity": null, "raman_active": true, "kinetic_energy": "F 100%"}, {"frequency_cm-1": 291, "symmetry": "B2", "relative_intensity": null, "raman_active": false, "kinetic_energy": "F 100%"}, {"frequency_cm-1": 324, "symmetry": "A1", "relative_intensity": null, "raman_active": true, "kinetic_energy": "F 100%"}, {"frequency_cm-1": 353, "symmetry": "B1", "relative_intensity": null, "raman_active": false, "kinetic_energy": "F 58%, Be 42%"}, {"frequency_cm-1": 370, "symmetry": "E1 (⊥ c)", "relative_intensity": 12, "raman_active": true, "kinetic_energy": "F 74%, Be 26%"}, {"frequency_cm-1": 376, "symmetry": "A2 (∥ c)", "relative_intensity": 8, "raman_active": false, "kinetic_energy": "F 76%, Be 24%"}, {"frequency_cm-1": 608, "symmetry": "E2", "relative_intensity": null, "raman_active": true, "kinetic_energy": "F 70%, Be 30%"}, {"frequency_cm-1": 778, "symmetry": "E1 (⊥ c)", "relative_intensity": 100, "raman_active": true, "kinetic_energy": "Be 59%, F 41%", "motion": "stretches Be–F"}, {"frequency_cm-1": 778, "symmetry": "A2 (∥ c)", "relative_intensity": 50, "raman_active": false, "kinetic_energy": "Be 57%, F 43%", "motion": "stretches Be–F"}, {"frequency_cm-1": 790, "symmetry": "B1", "relative_intensity": null, "raman_active": false, "kinetic_energy": "Be 55%, F 45%", "motion": "stretches Be–F"}, {"frequency_cm-1": 820, "symmetry": "E1 (⊥ c)", "relative_intensity": 2, "raman_active": true, "kinetic_energy": "Be 95%", "motion": "stretches Be–F"}, {"frequency_cm-1": 830, "symmetry": "B2", "relative_intensity": null, "raman_active": false, "kinetic_energy": "Be 100%", "motion": "stretches Be–F"}, {"frequency_cm-1": 890, "symmetry": "E2", "relative_intensity": null, "raman_active": true, "kinetic_energy": "Be 68%, F 32%", "motion": "stretches Be–F"}]}}, "structure": {"cell": {"a": 4.862, "c": 5.33}, "sites": [["Be", "3c", 0.5, 0, 0], ["F", "6j", 0.2093, 0.4186, 0.5]], "relaxed_in": "r²SCAN", "starting_structure": "a calculated one from the Materials Project"}, "ground_state": {"method": "r²SCAN", "program": "dft", "energy_above_hull_meV_per_atom": 10, "magnetic_order": "none"}, "notes_on_the_results": {"notes": ["By symmetry, the optical modes are A1 + 4E2, seen in Raman spectra alone; 2A2, seen in infrared spectra alone; 4E1, seen in both Raman and infrared spectra; and 3B1 + 2B2, seen in neither.", "No line or strength counts as a value, since the structure is unstable.", "The Born charges, as means over directions and each element's atoms, are 1.86 for Be and −0.93 for F. A line's dipole needn't follow from the mean Born charges, since their principal values run from −1.55 to −0.62 for F.", "An imaginary frequency means that in r²SCAN the crystal would distort along that vibration. Moving the atoms along the vibration at 61i cm⁻¹ would lower the space group to P3_221.", "The remaining notes are on the crystal's structure and ground state.", "The crystal lies 10 meV per atom above another structure of this formula, a measured one (COD 4324085) in space group P3_121."]}, "run_times": {"this_property": ["r²SCAN DFPT Γ-point phonons, permittivity and Born charges with their ground state (9 atoms, 5×5×5 k-mesh, further k-points of its own for the field's response): 8 s on 16 vCPUs (AMD EPYC)."]}}